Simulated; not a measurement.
{"step": "CHCHO* → HCO* + CH*", "face": "Rh(211)", "about": "Part of a network of reactions for the thermal atomic layer deposition of Rh on itself. The slab was cut from the crystal at rev-vdW-DF2's lattice (a = 3.811 Å), and is 8.4 Å thick, with its lowest 50% of atoms held. It has (111) terraces three atoms wide, between (100) steps. In rev-vdW-DF2's tests of this slab with Cl, CO and an adatom, a finer k-mesh than the energies' moved an energy of adsorption by up to 0.02 eV (1.3%), a wider cell (where the site was the same) by 0.006 eV (0.4%), and more held layers by 0.03 eV (1.7%), where the percentages are of those energies' mean size. The clean slab has no moment in rev-vdW-DF2, but r²SCAN+rVV10 has a magnetic state that is 2 meV an atom lower, which isn't used.", "method": "Plane-wave PAW DFT in our DFT code. rev-vdW-DF2 made the structures and vibrations, from starts that learned potentials proposed, and r²SCAN+rVV10, optB88-vdW and RPBE are single points on those structures. optB88-vdW is close kin to rev-vdW-DF2, so their agreement shows little, and RPBE has no dispersion, so it binds large fragments too weakly. A star marks what is adsorbed. Each fragment is alone in its cell on a clean face, where a film that grows is crowded and rough. Energies are electronic, with no zero-point energy unless they say so. The slab is Rh72, with its lowest 36 atoms held, in a cell of 1.07 nm² by 25 Å, with a dipole correction. Its k-mesh is 2×2 shifted for structures and 3×3 for energies, which are extrapolated from a Gaussian smearing of 0.2 eV. Each energy had a search for lower electronic states. rev-vdW-DF2's also tested for a magnet, and the other methods have spin only where it found one. Wavenumbers are with the slab held still, so by the reduced mass the stretch of a bond to one of its atoms is too low, by up to about half where that atom is much the lighter. Reactants and products are each at their lowest found, and apart, from runs that aren't among those timed here. Atoms count as bonded within 1.22 times the sum of their covalent radii plus 0.1 Å, and hollows of different stacking aren't told apart.", "search": "The learned potential PET-MAD began 18 scans and 40 guesses with the bonds half made, and refined the lowest, which it also tried at 24 other places. Another learned potential climbed from 32 copies of the lowest tops. DFT tried 3 of the lowest paths, and a lower one may exist. Moves between sites and conformers are taken to be faster than the step. One calculator jumped between all these structures, which is the likely cause of any warning on its trajectory's energy.", "known_errors": ["Against 15 barriers of small molecules on Ru, Rh, Ir and NiAl, derived from measurements (three are those of functionals that match molecular beams, one of them RPBE), the mean absolute error was 0.41 eV (46% of the mean size) in rev-vdW-DF2, 0.50 (55%) in r²SCAN+rVV10, 0.35 (39%) in optB88-vdW and 0.16 (18%) in RPBE. On average rev-vdW-DF2 put the 7 from the gas 0.56 eV (77%) too low, the 5 splittings on the surface 0.29 eV (31%) too low and the 3 recombinations 0.28 eV (22%) too high. In rev-vdW-DF2, 29 differences between them of over 0.2 eV (0.87 on average) were 58% off, and 86% had the right sign. So rev-vdW-DF2 missed our pass mark (0.2 eV and 25%, with differences under 50% off and 85% right in sign). RPBE met it. Trends between faces are barely tested. No measured case had a halogen, a precursor or a large ligand, or was on Mo or a silicide.", "A random 162 steps were searched again on PET-MAD alone, about three times as hard and from another seed. In rev-vdW-DF2 its top was over 0.1 eV lower (about 14% of a typical barrier) in 24, and that much higher in 11. Only 10 of the lower ones were converged saddles that lead to the products, and those were at most 0.5 eV lower.", "As a test of the program alone, VASP made r²SCAN+rVV10 single points on the same structures for 1099 steps of smaller fragments without spin. Its barriers differed from our DFT code's by a mean 0.004 eV (0.6% of their mean size), and by at most 0.03."], "outcome": "The top is a saddle that was converged on DFT's forces, with a negative curvature along its mode. DFT relaxations from its two sides gave the structures before and after it. Those could stop at 0.05 eV/Å, so either may be a shelf and no true minimum.", "top_above_the_reactants_eV": {"rev-vdW-DF2": 0.83, "r²SCAN+rVV10": 0.81, "optB88-vdW": 0.95, "RPBE": 1.05, "range": "0.24 eV, 26% of their mean size (0.14 eV without RPBE)"}, "reaction_energy_eV": {"rev-vdW-DF2": -0.44, "r²SCAN+rVV10": -0.71, "optB88-vdW": -0.21, "RPBE": 0.02, "range": "0.73 eV, 212% of their mean size (0.50 eV without RPBE)", "signs": "too near zero to tell"}, "rates": {"about": "By transition-state theory, at kT/h over the highest in free energy of the top and the two sides, with no tunnelling, diffusion or count of equivalent paths. Where two fragments meet, a constant is per site, and is to be multiplied by both coverages. The adsorbate's atoms vibrate harmonically on a rigid slab, with imaginary modes and those under 50 cm⁻¹ raised to that, which understates the entropy of what is loosely bound.", "°C": [200, 300, 400], "forward": {"rev-vdW-DF2_zero_point_change_to_the_top_eV": -0.09, "rev-vdW-DF2_prefactor_over_the_top_at_300_°C_per_s": "3.5e+12", "log10_rate_constant_per_s": {"rev-vdW-DF2": [4.6, 6.0, 7.0], "r²SCAN+rVV10": [4.8, 6.2, 7.2], "optB88-vdW": [3.3, 4.9, 6.1], "RPBE": [2.3, 4.1, 5.4], "range": [2.5, 2.1, 1.8], "range_without_RPBE": [1.5, 1.3, 1.1]}}, "backward": {"rev-vdW-DF2_zero_point_change_to_the_top_eV": 0.05, "rev-vdW-DF2_prefactor_over_the_top_at_300_°C_per_s": "8.0e+12", "log10_rate_constant_per_s": {"rev-vdW-DF2": [-1.1, 1.4, 3.1], "r²SCAN+rVV10": [-3.7, -0.8, 1.2], "optB88-vdW": [0.0, 2.3, 3.9], "RPBE": [1.5, 3.5, 4.9], "range": [5.2, 4.3, 3.7], "range_without_RPBE": [3.7, 3.1, 2.7]}}}, "in_rev-vdW-DF2": {"apart": {"CHCHO*": "C to 2 Rh; O to 1 Rh", "CH*": "C to 4 Rh", "HCO*": "C to 3 Rh; O to 2 Rh"}, "along_the_path": {"before": {"eV_against_the_top_on_the_structures_mesh": -0.58, "parting_C1–C3_Å": 1.42, "bonded": "C to 2 Rh; O to 1 Rh"}, "top": {"eV_against_the_top_on_the_structures_mesh": 0.0, "parting_C1–C3_Å": 1.8, "bonded": "C to 3 Rh; C to 1 Rh; O to 1 Rh"}, "after": {"eV_against_the_top_on_the_structures_mesh": -0.98, "parting_C1–C3_Å": 2.9, "bonded": "C to 3 Rh; C to 2 Rh; O to 1 Rh"}}, "at_the_top": {"bonds_to_the_slab_Å": {"C1–Rh(s)": [1.98, 2.06, 2.08], "C3–Rh(s)": [2.02], "O5–Rh(s)": [2.1]}, "own_bonds_Å": {"C1–H2": 1.11, "C1–C3": 1.8, "C3–H4": 1.11, "C3–O5": 1.27}, "bader_charge_e": -0.53, "bader_charges_e": {"C1": -0.38, "H2": 0.1, "C3": 0.7, "H4": 0.08, "O5": -1.03}, "work_function_eV": {"clean": 5.15, "with_it": 5.0}, "d_band_centre_of_the_bonded_atoms_when_clean_eV": -1.8, "largest_move_of_a_slab_atom_Å": 0.14, "wavenumbers_cm-1": "489i 162 217 337 385 428 515 552 639 803 905 1209 1308 2896 2922", "structure_Å": "C1 0.00 0.00 0.40; H2 -0.59 -0.42 1.24; C3 1.50 0.16 1.39; H4 1.55 -0.67 2.12; O5 1.80 1.33 1.80; Rh(s) -0.66 -0.97 -1.31; Rh(s) 1.80 -0.16 -0.59; Rh(s) -0.35 1.65 -0.64; Rh(s) 2.13 2.45 0.05"}}, "run_times": ["a search for a fragment's poses with the learned potential PET-MAD (77 atoms): 158 s on 16 vCPUs (AMD EPYC).", "a search for a step's saddles with the learned potential PET-MAD (77 atoms): 323 s on 16 vCPUs (AMD EPYC).", "rev-vdW-DF2 search for a saddle and its ends in our DFT code, with the learned potential PET-MAD choosing the steps (77 atoms): 1,688 s on 16 vCPUs (Intel Xeon).", "rev-vdW-DF2 relaxation of a slab in our DFT code (72 atoms): 34 s on 16 vCPUs (AMD EPYC).", "rev-vdW-DF2 single point on a slab in our DFT code, with a search for lower electronic states, 3 runs (72 to 77 atoms): 25 to 907 s each on 16 vCPUs (AMD EPYC, Intel Xeon).", "r²SCAN+rVV10 single point on a slab in our DFT code, with a search for lower electronic states, 2 runs (72 to 77 atoms): 122 to 239 s each on 16 vCPUs (AMD EPYC).", "optB88-vdW single point on a slab in our DFT code, with a search for lower electronic states, 2 runs (72 to 77 atoms): 38 to 61 s each on 16 vCPUs (AMD EPYC).", "RPBE single point on a slab in our DFT code, with a search for lower electronic states, 2 runs (72 to 77 atoms): 29 to 41 s each on 16 vCPUs (AMD EPYC).", "searches for saddles and their ends with a learned potential, and not DFT (77 atoms): 14 s on one shared H100.", "rev-vdW-DF2 force constants of an adsorbate by finite differences in our DFT code (77 atoms): 519 s on 16 vCPUs (AMD EPYC)."]}